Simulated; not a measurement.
{"formula": "RaSeF6", "space_group": "R-3m", "property": "spin–orbit splittings at the band edges", "method": {"name": "r²SCAN with spin–orbit coupling", "program": "dft", "known_error": "In our tests on 11 semiconductors with no atom heavier than tellurium, r²SCAN's split-off energies were typically 5% under the measured ones (in Carrier and Wei, arXiv:cond-mat/0403409), while its gaps are usually too narrow, and its spin splittings have had only one test against measurement (Sakano et al., arXiv:1205.3005)."}, "notes": ["The bands, and so the gap, were made self-consistent with spin–orbit coupling, with no atom moved.", "The crystal has an inversion, which with time reversal keeps every level twofold, so no band's spins are split.", "Coordinates of k are in the reciprocal axes of the conventional cell.", "The remaining notes are on the crystal's structure and ground state.", "Nearly all the compounds of Ra from which the hull is built are copies of like elements' compounds, so a missing competing phase is likelier than usual.", "The gap of a halide in r²SCAN is typically 25 to 35% too narrow, by our tests.", "With spin–orbit coupling a gap in r²SCAN is usually too narrow, so it needn't be nearer the real one than the gap without."], "structure": {"cell": {"a": 7.639, "c": 7.461}, "sites": [["Ra", "3a", 0, 0, 0], ["Se", "3b", 0, 0, 0.5], ["F", "18h", 0.1162, 0.8838, 0.6597]], "relaxed_in": "r²SCAN", "starting_structure": "a guess, made by putting other elements into another crystal's structure, with its cell estimated from like compounds, by learned potentials and a fit to DFT's volumes"}, "values": {"r²SCAN_gap_without_the_coupling_eV": 4.61, "r²SCAN_gap_with_the_coupling_eV": 4.5, "valence_top_at": "near k = (0, 0, 0.81)", "conduction_bottom_at": "zone-boundary point k = (0.5, 0, 0.5)", "valence_spin_splitting_meV": 0, "valence_spin_splitting_coefficient_α_eV_Å": 0, "conduction_spin_splitting_meV": 0, "conduction_spin_splitting_coefficient_α_eV_Å": 0}, "ground_state": {"method": "r²SCAN", "program": "dft", "energy_above_hull_meV_per_atom": 31, "magnetic_order": "none"}, "notes_on_the_results": {"notes": ["Without the coupling, neither edge is a threefold level that lies clear of the other bands, so no split-off energy is given."]}, "run_times": {"this_property": ["r²SCAN+SOC single point with band energies (8 atoms, 108 k-points, with a search for the band edges over many further k-points): 47 s on 16 vCPUs (Intel Xeon)."]}}